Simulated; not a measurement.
{"formula": "MgHfTi", "space_group": "P4/nmm", "property": "magnetic moments under pressure", "method": {"name": "r²SCAN, from cells of slightly less and more volume with the shape and atoms relaxed, at 0 K", "program": "dft", "known_error": "In our tests of r²SCAN on three strongly magnetic metals, the net moment's fall with pressure was within 12% of the measured one in two of them, but three times too small in YFe₂, and in 29 crystals whose d ln m/d ln V was 1 or more, another meta-GGA found no magnetic order in half, and typically differed by a factor of two in the rest."}, "notes": ["The values leave out spin–orbit coupling."], "caution": "The crystal's structure or ground state is in some doubt; see the notes after the results.", "values": {"log_moment_slope_with_log_volume": 10.4, "hydrostatic_bulk_modulus_GPa": 67.3}, "structure": {"origin_choice": 2, "cell": {"a": 3.012, "c": 13.689}, "sites": [["Mg", "2c", 0.25, 0.25, 0.0904], ["Hf", "2c", 0.25, 0.25, 0.7257], ["Ti", "2c", 0.25, 0.25, 0.4242]], "relaxed_in": "r²SCAN", "starting_structure": "a calculated one from the Alexandria database"}, "ground_state": {"method": "r²SCAN", "program": "dft", "energy_above_hull_meV_per_atom": 55, "magnetic_order": "antiferromagnetic", "kind_of_order_is_decided_in_this_method": false}, "notes_on_the_results": {"notes": ["With 2% less and more volume (steps of 0.02 in ln V), and the shape and atoms relaxed, in the same magnetic order, the pressure changes by +1.38 and −1.31 GPa, which is a bulk modulus of 67.3 GPa. Each 1% of volume changes a by 0.33% and c by 0.33%.", "The integral of the spin density's size, which is 0.16 μB per atom, changes by −25.20% when squeezed and by +16.42% when stretched, so d ln m/d ln V is 10.41.", "The remaining notes are on the crystal's structure and ground state.", "The crystal's relaxation began in space group Cmme with 6 atoms in the primitive cell, and ended within 0.03 Å of the higher symmetry of space group P4/nmm.", "The magnetic order is undecided, since the lowest states are too close to rank with confidence. DFT often gives a metal weak moments that the real one lacks, so this one's may not be real."]}, "run_times": {"this_property": ["r²SCAN relaxation in a fixed cell, 6 runs (12 atoms, 392 k-points, spin-polarised, 3 steps): 53 s to 2.6 min each on 16 vCPUs, summing to 7.7 min."]}}